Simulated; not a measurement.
{"formula": "BaAgTeBr", "space_group": "P4/nmm", "property": "effective masses", "method": {"name": "r²SCAN+rVV10 without spin–orbit coupling or phonons, as the bare bands' conductivity masses, averaged over each edge's carriers at 300 K", "program": "The DFT code and BoltzTraP2 26.3.1", "known_error": "In our tests against HSE06 with spin–orbit coupling, r²SCAN's mean masses were 8% off for the electrons of 12 semiconductors and 13% off for the holes of nine, which were mostly too light."}, "notes": ["A carrier's mass is the harmonic mean over directions.", "The distance to the next band is the least at one k-point, among the states within 0.1 eV of the edge.", "Spin–orbit coupling on its heavy atoms can change the masses markedly.", "The remaining notes are on the crystal's structure and ground state.", "r²SCAN+rVV10 puts Cu's and Ag's filled d levels too high, so such a compound's gap is typically 0.6 to 1.1 eV too narrow, and can close.", "With spin–orbit coupling a gap in r²SCAN+rVV10 is usually too narrow, so it needn't be nearer the real one than the gap without."], "values": {"electron_mass_mₑ": 0.33, "electron_masses_by_direction_mₑ": {"in the ab plane": 0.25, "along c": 0.8}, "electron_density_of_states_mass_mₑ": 0.36, "effective_density_of_conduction_states_at_300_K_per_cm3": 5.5e+18, "conduction_bottom_at": "Γ", "distance_to_the_next_conduction_band_eV": 0.86, "hole_mass_mₑ": 0.9, "hole_masses_by_direction_mₑ": {"in the ab plane": 1.4, "along c": 0.53}, "hole_density_of_states_mass_mₑ": 0.96, "effective_density_of_valence_states_at_300_K_per_cm3": 2.4e+19, "valence_top_at": "Γ", "distance_to_the_next_valence_band_eV": 0.16}, "structure": {"origin_choice": 2, "cell": {"a": 4.932, "c": 9.918}, "sites": [["Ag", "2a", 0.75, 0.25, 0], ["Ba", "2c", 0.25, 0.25, 0.2926], ["Te", "2c", 0.25, 0.25, 0.8418], ["Br", "2b", 0.75, 0.25, 0.5]], "relaxed_in": "r²SCAN+rVV10", "starting_structure": "a calculated one from the Alexandria database"}, "ground_state": {"method": "r²SCAN+rVV10", "program": "dft", "energy_above_hull_meV_per_atom": 44, "magnetic_order": "none"}, "run_times": {"this_property": ["r²SCAN+rVV10 single point with band energies (8 atoms, 75 k-points, bands at 32 k-points): 15 s on 4 vCPUs (Intel Xeon).", "r²SCAN+rVV10 single point with band energies, 5 runs (8 atoms, 75 k-points): from 4 s (bands at 79 k-points) to 17 s (bands at 320 k-points) on 16 vCPUs, summing to 46 s.", "BoltzTraP2, band interpolation and Boltzmann transport (8 atoms, 4 bands, 280 irreducible k-points): 9 s on 4 vCPUs (Intel Xeon).", "Together these used 14 vCPU-minutes."]}}